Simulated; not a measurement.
{"material": "amorphous Si oxynitride with 37% N", "nominal_atomic_percent": {"N": 23.23, "O": 39.56, "Si": 37.21}, "how_its_cells_were_made": "The learned potential PET-MAD-S 1.6 cooled 6 melts of about 100 atoms (starting temperature 3900 to 4300 K) at 85 to 94 K/ps, with its pressure corrected to DFT's, to 45% of their starting temperature, and then to 300 K in a few ps. VASP, in r²SCAN+rVV10 without spin, then relaxed each glass's atoms and volume at 0 K. Springs kept the hot anions from pairing. So fast a quench leaves more disorder than a real glass has, and the composition may really crystallise or unmix.", "cell": "Number 1 of 6. One cell's values scatter about the glass's.", "atoms_in_the_cell": {"N": 24, "O": 40, "Si": 38}, "structure": {"method": "A learned potential's quench, last relaxed in r²SCAN+rVV10 by our DFT code.", "cubic_cell_side_angstrom": 10.726, "positions_angstrom": {"N": [[7.01, 3.69, 2.1], [8.59, 1.58, 8.57], [1.67, 4.64, 1.13], [6.1, 4.91, 5.08], [5.82, 6.25, 2.55], [0.36, 2.75, 10.19], [8.67, 0.29, 2.92], [6.84, 2.12, 6.27], [10.7, 6.95, 1.57], [6.06, 4.87, 10.49], [4.5, 2.93, 6.05], [9.64, 1.04, 5.63], [1.64, 5.25, 8.99], [2.88, 7.22, 1.94], [0.42, 1.55, 2.87], [1.68, 0.38, 5.31], [7.42, 1.19, 0.61], [3.04, 0.32, 2.87], [10.2, 5.4, 10.2], [5.93, 8.67, 7.07], [1.59, 6.13, 3.7], [7.59, 6.65, 8.83], [9.0, 8.03, 6.84], [8.33, 5.15, 6.43]], "O": [[2.55, 4.84, 5.87], [7.21, 7.31, 5.3], [0.9, 7.01, 6.12], [6.05, 2.39, 9.31], [9.97, 0.9, 0.51], [4.02, 6.48, 7.8], [7.34, 8.58, 2.47], [4.78, 0.36, 4.95], [5.32, 8.05, 0.77], [3.89, 4.14, 9.37], [6.11, 4.47, 7.8], [1.88, 0.95, 0.63], [0.61, 9.46, 6.54], [4.95, 2.64, 0.82], [4.16, 6.88, 4.46], [3.2, 9.44, 0.5], [4.96, 9.17, 3.08], [3.44, 6.79, 10.19], [10.25, 3.32, 7.65], [9.2, 9.32, 0.95], [7.72, 10.35, 7.05], [0.96, 9.5, 1.84], [4.92, 0.52, 7.48], [0.04, 4.6, 5.4], [7.57, 9.66, 4.83], [6.57, 10.51, 9.37], [5.75, 1.08, 2.72], [9.74, 8.65, 3.45], [8.01, 6.13, 1.05], [2.32, 2.67, 4.37], [8.89, 2.82, 3.89], [0.41, 0.98, 7.93], [0.43, 7.82, 8.61], [3.16, 8.77, 6.6], [8.41, 5.41, 3.74], [10.08, 5.86, 7.72], [4.37, 9.02, 8.84], [2.24, 8.71, 4.23], [4.02, 4.35, 3.69], [9.65, 4.33, 1.82]], "Si": [[8.31, 9.42, 3.46], [10.36, 8.58, 1.91], [0.93, 4.37, 10.41], [1.89, 1.25, 3.79], [3.28, 5.65, 9.06], [8.49, 6.54, 7.48], [9.86, 4.51, 6.7], [1.51, 6.06, 1.96], [6.31, 2.13, 1.62], [6.03, 3.71, 6.32], [8.72, 0.18, 1.21], [2.82, 7.33, 3.62], [10.68, 8.01, 7.02], [7.45, 8.81, 6.22], [5.23, 1.37, 6.15], [4.67, 0.04, 3.36], [7.21, 1.26, 9.62], [7.55, 5.78, 5.05], [3.35, 3.68, 5.03], [2.13, 9.47, 5.62], [8.19, 1.14, 6.81], [1.27, 5.65, 5.25], [3.7, 7.89, 0.6], [0.33, 0.48, 6.39], [0.31, 6.26, 9.04], [9.59, 5.77, 0.99], [10.25, 2.12, 8.78], [8.5, 4.02, 2.91], [4.36, 8.06, 7.49], [5.03, 5.58, 3.92], [0.52, 1.75, 0.96], [5.13, 3.44, 10.15], [6.62, 5.39, 9.01], [6.65, 5.27, 1.36], [9.64, 1.38, 3.83], [5.87, 8.02, 2.29], [2.29, 10.35, 1.46], [5.6, 9.95, 8.22]]}}, "density": {"method": "The volume that VASP's r²SCAN+rVV10 gave after the learned potential's quench.", "known_error": "It was 4% from the measured density (root mean square) in 45 oxide glasses and dense films.", "g_per_cm3": 2.75}, "thermal_conductivity": {"method": "Calculated by the harmonic theory of Allen and Feldman, in r²SCAN+rVV10 without spin, by our plane-wave PAW DFT code. That relaxed the cell's atoms again at its volume, to 0.003 eV/Å, and found its force constants by perturbation theory, at 500 eV and Γ. They were interpolated to 4×4×4 wavevectors, with the long-ranged forces of the Born charges. A mode's diffusivity sums its couplings to the others by the heat flux, and we gave that sum's delta function a Gaussian's standard deviation of 1.6 meV, which is four spacings of the lower half of the modes. The modes have Bose–Einstein statistics, and the structure is frozen at every temperature. Anharmonicity, the long free paths of sound waves, any electrons' heat and a film's interfaces are left out.", "known_error": "It usually reads low, and it failed its check on films. For about 55 bulk oxide glasses at room temperature, it gave a median 0.8 of the measured value, and 0.65 to 1.1 for eight in ten. About a quarter of those were measured as diffusivities, which we multiplied by our own heat capacities. For 19 oxide and nitride films the median was 0.8 too, but that range was 0.5 to 1.6, and it predicted the changes between one laboratory's films no better than assuming none. In–Zn and In–Ga–Zn oxides read 0.45 to 0.75, and no oxide of Hf or Zr could be checked. Other temperatures are nearly unchecked, and the cold values can be much lower still, as Si₃N₄'s was at 100 K.", "cautions": ["Some of these results are doubtful; see the notes after them."], "at_300_k_w_per_m_k": 1.11, "along_x_y_and_z_at_300_k_w_per_m_k": [1.08, 1.24, 1.02], "by_temperature_w_per_m_k": {"100 K": 0.458, "150 K": 0.7, "200 K": 0.879, "250 K": 1.01, "300 K": 1.11, "400 K": 1.25, "500 K": 1.34, "600 K": 1.39}, "notes_on_the_results": {"cautions": ["In this cell, halving or doubling the Gaussian changes the value at 100 K by 11%."]}}, "dielectric_response": {"method": "Perturbation theory in r²SCAN+rVV10 by our DFT code, on a shifted 2×2×2 mesh, with the ions' part from the harmonic modes at Γ. One soft mode can dominate that part in a cell.", "known_error": "These weren't themselves checked against measurements. In 356 oxide cells both constants were a median 2% above those of a method in VASP, whose static constant erred by about 25% against measured oxides. That one was 1.6 to 1.8 times too high for five of nine films with much La or Zr, and only 0.4 to 0.6 of the four highest measured constants, those of Nb₂O₅, SrTa₂O₆, LaLuO₃ and a bismuth borate.", "electronic_dielectric_constant": 2.97, "static_dielectric_constant": 5.98, "mean_born_charges_e": {"N": -2.12, "O": -1.82, "Si": 3.26}}, "run_times": ["r²SCAN+rVV10 relaxation, perturbation theory with a field and Allen–Feldman sums in our DFT code (102 atoms): 413 s on 16 vCPUs (AMD EPYC)."]}